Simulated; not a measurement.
{"material": "Na(110) on Ti-ended Ti₅Si₃(10−11) (Mn₅Si₃ structure)", "family": "metal films on silicides and a germanide", "design": {"metal": "Na(110)", "substrate": "Ti5Si3(10-11):Ti"}, "interface": "Na(110) on Ti-ended Ti₅Si₃(10−11) (Mn₅Si₃ structure)", "metal_structure": "bcc", "model": "A clean film on a clean face, at 0 K. It is strained to a common cell with at least six of its atoms to a layer, and never to a smaller one or a multiple of that, even where the two lattices match, so it usually meets the face at many different sites. The work of adhesion is the work to part them, or twice the metal's surface energy if that is less. The contact angle follows from it by the Young–Dupré equation.", "method": "r²SCAN+rVV10 with PAW at 450 eV, in the DFT code. The learned potential PET-MAD searched for the face's reconstruction and the film's placing, and DFT relaxed the lowest that it found, with the ceramic's lower half held and the film's outer layers rigid. There is no dipole correction. Each material's crystal and surface energy, and an insulator's band edges, were calculated once beforehand, and aren't among this design's timed runs.", "check_against_measurements": {"summary": "No measurement of wetting was found for these crystals, so the values are unchecked. On insulating oxides and halides, the same method's changes were 0.73 J/m² off, against 0.84 for predicting none.", "properties": {}}, "warnings": ["This face's ending names its highest atoms, or an ionic crystal's highest cation, which needn't make up its whole outer plane."], "work_of_adhesion_J_per_m2": 0.53, "work_to_part_J_per_m2": 1.15, "work_to_part_before_sides_relax_J_per_m2": 1.25, "work_to_part_by_PET_MAD_J_per_m2": 0.99, "given_back_as_sides_relax_J_per_m2": {"film": 0.08, "ceramic": 0.02}, "contact_angle_degrees": 0, "metal_surface_energy_J_per_m2": 0.26, "ceramic_surface_energy_mean_of_both_faces_J_per_m2": 2.6, "first_layer_above_highest_ceramic_atom_angstrom": 2.17, "first_layer_to_nearest_ceramic_atom": {"Na–Ti": {"least_angstrom": 3.05, "mean_angstrom": 3.18, "film_atoms": 10, "film_atoms_near_the_least": 10, "near_means_within_angstrom": 0.35}, "Na–Si": {"least_angstrom": 2.95, "mean_angstrom": 3.41, "film_atoms": 10, "film_atoms_near_the_least": 5, "near_means_within_angstrom": 0.35}}, "in_the_top_angstrom_of_a_cell_of_the_bare_face": "5 Ti and 2 Si", "area_angstrom2": 122.1, "film_principal_strains": [-0.0082, -0.0177], "angle_as_laid_between_film_shortest_in_plane_bond_and_face_shortest_repeat_degrees": 43.4, "k_mesh": [3, 2, 1], "crystals": ["Ti₅Si₃ is indexed in P63/mcm, with a = 7.432 Å, c = 5.100 Å, as DFT relaxed it. It started from the Crystallography Open Database's entry 1541130, which PET-MAD relaxed first."], "structure_relaxed_by_PET_MAD": {"cell_angstrom": [[5.95, 6.771, 0.0], [-12.077, 6.771, 0.0], [0.0, 0.0, 33.339]], "elements": ["Ti", "Ti", "Ti", "Ti", "Si", "Si", "Ti", "Ti", "Ti", "Ti", "Si", "Si", "Ti", "Ti", "Si", "Si", "Ti", "Ti", "Ti", "Ti", "Si", "Si", "Ti", "Ti", "Ti", "Ti", "Si", "Si", "Ti", "Ti", "Si", "Si", "Ti", "Ti", "Ti", "Ti", "Si", "Si", "Ti", "Ti", "Ti", "Ti", "Si", "Si", "Ti", "Ti", "Si", "Si", "Ti", "Ti", "Ti", "Ti", "Si", "Si", "Ti", "Ti", "Ti", "Ti", "Si", "Si", "Ti", "Ti", "Si", "Si", "Ti", "Ti", "Ti", "Ti", "Si", "Si", "Ti", "Ti", "Ti", "Ti", "Si", "Si", "Ti", "Ti", "Si", "Si", "Ti", "Ti", "Ti", "Ti", "Si", "Si", "Ti", "Ti", "Ti", "Ti", "Si", "Si", "Ti", "Ti", "Si", "Si", "Na", "Na", "Na", "Na", "Na", "Na", "Na", "Na", "Na", "Na", "Na", "Na", "Na", "Na", "Na", "Na", "Na", "Na", "Na", "Na", "Na", "Na", "Na", "Na", "Na", "Na", "Na", "Na", "Na", "Na", "Na", "Na", "Na", "Na", "Na", "Na", "Na", "Na", "Na", "Na"], "positions_angstrom": [[-6.641, 4.117, 16.61], [2.353, 4.132, 16.598], [-1.94, 4.028, 16.389], [-4.864, 10.775, 16.37], [-6.888, 6.621, 16.224], [2.114, 6.638, 16.316], [-4.306, 6.317, 16.209], [4.728, 6.291, 16.294], [-2.81, 8.926, 15.663], [0.257, 2.149, 15.763], [-10.743, 6.519, 15.956], [-1.769, 6.523, 15.887], [0.188, 8.305, 15.624], [-8.801, 8.328, 15.658], [-4.357, 3.723, 15.508], [-7.363, 10.499, 15.588], [-8.764, 5.208, 14.844], [0.229, 5.209, 14.86], [-2.733, 1.794, 14.845], [-5.784, 8.58, 14.799], [-1.17, 10.088, 14.193], [1.859, 3.307, 14.217], [-5.729, 5.536, 14.17], [3.28, 5.524, 14.23], [-2.739, 4.866, 13.848], [-5.788, 11.639, 13.868], [-0.771, 0.511, 13.875], [-3.838, 7.284, 13.818], [-1.238, 7.591, 13.517], [-10.256, 7.584, 13.547], [1.339, 7.17, 13.464], [-7.678, 7.179, 13.464], [-3.536, 9.636, 12.848], [-0.483, 2.855, 12.864], [-4.915, 2.863, 12.841], [-7.994, 9.644, 12.879], [-3.847, 12.109, 12.273], [-0.78, 5.329, 12.274], [-7.205, 4.931, 12.154], [1.812, 4.924, 12.168], [3.28, 7.608, 11.848], [-5.748, 7.61, 11.828], [-4.622, 5.193, 11.83], [4.393, 5.192, 11.857], [-2.697, 6.942, 11.499], [-11.719, 6.946, 11.518], [-1.312, 9.174, 11.433], [1.751, 2.4, 11.448], [-2.664, 3.892, 10.842], [-5.728, 10.663, 10.842], [0.312, 7.279, 10.842], [-8.702, 7.279, 10.842], [-1.046, 1.991, 10.234], [-4.109, 8.762, 10.234], [-2.729, 11.002, 10.189], [0.335, 4.232, 10.189], [-5.611, 3.558, 9.853], [-8.675, 10.329, 9.853], [-6.757, 5.976, 9.799], [2.257, 5.976, 9.799], [-4.151, 6.239, 9.484], [4.862, 6.239, 9.484], [-4.619, 12.629, 9.426], [-1.555, 5.858, 9.426], [2.596, 8.317, 8.8], [-6.418, 8.317, 8.8], [-1.872, 8.34, 8.846], [1.192, 1.57, 8.846], [-3.726, 3.977, 8.15], [-6.789, 10.748, 8.15], [-4.187, 10.36, 8.166], [-1.124, 3.589, 8.166], [-8.678, 6.296, 7.784], [0.336, 6.296, 7.784], [-1.553, 10.703, 7.892], [1.511, 3.932, 7.892], [-5.612, 5.69, 7.456], [3.402, 5.69, 7.456], [-1.098, 1.095, 7.441], [-4.162, 7.866, 7.441], [0.352, 9.311, 6.953], [-8.661, 9.311, 6.953], [-5.584, 12.683, 6.923], [-2.52, 5.912, 6.923], [1.961, 7.46, 6.247], [-7.053, 7.46, 6.247], [-2.552, 2.793, 6.05], [-5.615, 9.564, 6.05], [-2.42, 9.091, 6.084], [0.644, 2.32, 6.084], [-3.617, 11.328, 5.814], [-0.553, 4.557, 5.814], [-7.057, 4.899, 5.5], [1.957, 4.899, 5.5], [-4.392, 4.437, 5.65], [-7.456, 11.208, 5.65], [-5.791, 12.137, 19.145], [-4.15, 15.389, 18.846], [-7.34, 15.522, 18.844], [-10.588, 15.628, 18.391], [-3.073, 19.13, 19.339], [-6.282, 19.216, 18.371], [-10.238, 18.809, 19.087], [-14.731, 19.137, 18.449], [-8.74, 22.193, 18.693], [-0.515, 15.488, 18.251], [-4.226, 10.264, 21.766], [-3.179, 13.673, 21.939], [-6.767, 13.807, 22.06], [-10.45, 13.894, 21.99], [-1.884, 16.992, 21.871], [-5.501, 17.236, 21.784], [-9.075, 17.075, 21.898], [-12.728, 17.138, 21.385], [-8.012, 20.463, 21.874], [-11.678, 20.538, 21.853], [-5.563, 12.013, 24.862], [-4.391, 15.399, 24.862], [-7.996, 15.399, 24.862], [-11.602, 15.399, 24.862], [-3.219, 18.784, 24.862], [-6.824, 18.784, 24.862], [-10.43, 18.784, 24.862], [-14.035, 18.784, 24.862], [-9.257, 22.17, 24.862], [-0.785, 15.399, 24.862], [-4.346, 10.321, 27.839], [-3.174, 13.706, 27.839], [-6.78, 13.706, 27.839], [-10.385, 13.706, 27.839], [-2.002, 17.092, 27.839], [-5.608, 17.092, 27.839], [-9.213, 17.092, 27.839], [-12.818, 17.092, 27.839], [-8.041, 20.477, 27.839], [-11.646, 20.477, 27.839]]}, "structure_relaxed_by_DFT": {"cell_angstrom": [[5.95, 6.771, 0.0], [-12.077, 6.771, 0.0], [0.0, 0.0, 33.339]], "elements": ["Ti", "Ti", "Ti", "Ti", "Si", "Si", "Ti", "Ti", "Ti", "Ti", "Si", "Si", "Ti", "Ti", "Si", "Si", "Ti", "Ti", "Ti", "Ti", "Si", "Si", "Ti", "Ti", "Ti", "Ti", "Si", "Si", "Ti", "Ti", "Si", "Si", "Ti", "Ti", "Ti", "Ti", "Si", "Si", "Ti", "Ti", "Ti", "Ti", "Si", "Si", "Ti", "Ti", "Si", "Si", "Ti", "Ti", "Ti", "Ti", "Si", "Si", "Ti", "Ti", "Ti", "Ti", "Si", "Si", "Ti", "Ti", "Si", "Si", "Ti", "Ti", "Ti", "Ti", "Si", "Si", "Ti", "Ti", "Ti", "Ti", "Si", "Si", "Ti", "Ti", "Si", "Si", "Ti", "Ti", "Ti", "Ti", "Si", "Si", "Ti", "Ti", "Ti", "Ti", "Si", "Si", "Ti", "Ti", "Si", "Si", "Na", "Na", "Na", "Na", "Na", "Na", "Na", "Na", "Na", "Na", "Na", "Na", "Na", "Na", "Na", "Na", "Na", "Na", "Na", "Na", "Na", "Na", "Na", "Na", "Na", "Na", "Na", "Na", "Na", "Na", "Na", "Na", "Na", "Na", "Na", "Na", "Na", "Na", "Na", "Na"], "positions_angstrom": [[-6.63, 4.091, 16.533], [2.385, 4.104, 16.551], [-1.931, 4.01, 16.322], [-4.849, 10.756, 16.298], [-6.91, 6.61, 16.217], [2.083, 6.622, 16.325], [-4.312, 6.302, 16.177], [4.717, 6.31, 16.249], [-2.828, 8.879, 15.656], [0.249, 2.11, 15.756], [-10.742, 6.507, 15.979], [-1.778, 6.504, 15.884], [0.183, 8.296, 15.581], [-8.788, 8.324, 15.613], [-4.349, 3.707, 15.471], [-7.349, 10.493, 15.546], [-8.786, 5.211, 14.826], [0.21, 5.211, 14.848], [-2.759, 1.767, 14.81], [-5.803, 8.557, 14.754], [-1.228, 10.076, 14.153], [1.815, 3.303, 14.188], [-5.752, 5.514, 14.162], [3.259, 5.519, 14.22], [-2.753, 4.86, 13.799], [-5.804, 11.645, 13.821], [-0.782, 0.509, 13.859], [-3.85, 7.267, 13.804], [-1.254, 7.578, 13.501], [-10.269, 7.573, 13.542], [1.319, 7.163, 13.441], [-7.692, 7.171, 13.445], [-3.568, 9.627, 12.833], [-0.504, 2.853, 12.851], [-4.941, 2.856, 12.831], [-8.01, 9.638, 12.873], [-3.847, 12.108, 12.267], [-0.78, 5.328, 12.266], [-7.214, 4.922, 12.138], [1.804, 4.917, 12.157], [3.282, 7.602, 11.849], [-5.745, 7.603, 11.826], [-4.628, 5.184, 11.826], [4.389, 5.184, 11.853], [-2.708, 6.935, 11.49], [-11.727, 6.94, 11.51], [-1.313, 9.168, 11.433], [1.753, 2.396, 11.451], [-2.664, 3.892, 10.842], [-5.728, 10.663, 10.842], [0.312, 7.279, 10.842], [-8.702, 7.279, 10.842], [-1.046, 1.991, 10.234], [-4.109, 8.762, 10.234], [-2.729, 11.002, 10.189], [0.335, 4.232, 10.189], [-5.611, 3.558, 9.853], [-8.675, 10.329, 9.853], [-6.757, 5.976, 9.799], [2.257, 5.976, 9.799], [-4.151, 6.239, 9.484], [4.862, 6.239, 9.484], [-4.619, 12.629, 9.426], [-1.555, 5.858, 9.426], [2.596, 8.317, 8.8], [-6.418, 8.317, 8.8], [-1.872, 8.34, 8.846], [1.192, 1.57, 8.846], [-3.726, 3.977, 8.15], [-6.789, 10.748, 8.15], [-4.187, 10.36, 8.166], [-1.124, 3.589, 8.166], [-8.678, 6.296, 7.784], [0.336, 6.296, 7.784], [-1.553, 10.703, 7.892], [1.511, 3.932, 7.892], [-5.612, 5.69, 7.456], [3.402, 5.69, 7.456], [-1.098, 1.095, 7.441], [-4.162, 7.866, 7.441], [0.352, 9.311, 6.953], [-8.661, 9.311, 6.953], [-5.584, 12.683, 6.923], [-2.52, 5.912, 6.923], [1.961, 7.46, 6.247], [-7.053, 7.46, 6.247], [-2.552, 2.793, 6.05], [-5.615, 9.564, 6.05], [-2.42, 9.091, 6.084], [0.644, 2.32, 6.084], [-3.617, 11.328, 5.814], [-0.553, 4.557, 5.814], [-7.057, 4.899, 5.5], [1.957, 4.899, 5.5], [-4.392, 4.437, 5.65], [-7.456, 11.208, 5.65], [-5.821, 12.176, 19.091], [-4.145, 15.34, 18.791], [-7.356, 15.568, 18.847], [-10.568, 15.691, 18.324], [-3.11, 19.204, 19.302], [-6.302, 19.281, 18.33], [-10.265, 18.878, 19.144], [-14.694, 19.121, 18.436], [-8.635, 22.171, 18.676], [-0.479, 15.469, 18.238], [-4.217, 10.282, 21.705], [-3.22, 13.67, 21.91], [-6.797, 13.793, 22.028], [-10.472, 13.922, 21.974], [-1.889, 16.999, 21.812], [-5.478, 17.242, 21.727], [-9.041, 17.08, 21.885], [-12.69, 17.114, 21.494], [-8.031, 20.469, 21.878], [-11.716, 20.573, 21.858], [-5.562, 12.016, 24.848], [-4.39, 15.401, 24.848], [-7.995, 15.401, 24.848], [-11.601, 15.401, 24.848], [-3.218, 18.787, 24.848], [-6.823, 18.787, 24.848], [-10.428, 18.787, 24.848], [-14.034, 18.787, 24.848], [-9.256, 22.172, 24.848], [-0.784, 15.401, 24.848], [-4.345, 10.323, 27.825], [-3.173, 13.708, 27.825], [-6.779, 13.708, 27.825], [-10.384, 13.708, 27.825], [-2.001, 17.094, 27.825], [-5.606, 17.094, 27.825], [-9.212, 17.094, 27.825], [-12.817, 17.094, 27.825], [-8.04, 20.479, 27.825], [-11.645, 20.479, 27.825]]}, "work_of_adhesion_is_capped": "The calculated work to part is larger than the metal's own work of cohesion, so the work of adhesion is the latter. The work to part is the interface's, and a margin of under about 0.1 J/m² doesn't settle which would break first.", "run_times": ["search of a film's placings with PET-MAD (136 atoms): 96 s on 16 vCPUs (AMD EPYC).", "r²SCAN+rVV10 relaxation of a slab, 5 runs (40 to 136 atoms): 24 to 324 s each on 16 vCPUs (AMD EPYC)."]}